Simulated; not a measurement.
{"formula": "Li2Ce2O2TeSe", "space_group": "P4mm", "property": "band gap", "method": {"name": "HSE06, without phonons or spin–orbit coupling", "program": "dft", "known_error": "We have no test on such magnets, and in our tests on 44 magnetic insulators of 3d metals HSE06 missed the measured gap by 0.7 eV on average."}, "notes": ["Spin–orbit coupling, which is left out, splits a partly filled f shell, and may change this gap markedly.", "The remaining notes are on the crystal's structure and ground state.", "r²SCAN leaves the 4f electron of trivalent Ce at the Fermi level, which can make an insulator a metal. A partly filled 4f shell has several states in r²SCAN, and a calculation can end in one that is up to 0.1 eV per atom above the lowest.", "r²SCAN can choose the wrong magnetic order, or give one to a crystal that really has none."], "caution": "Some of these results are doubtful; see the notes after them.", "structure": {"cell": {"a": 4.121, "c": 9.349}, "sites": [["Li", "2c", 0.5, 0, 0], ["Ce", "1a", 0, 0, 0.3532], ["Ce", "1b", 0.5, 0.5, 0.6031], ["O", "2c", 0.5, 0, 0.4774], ["Te", "1a", 0, 0, 0.8078], ["Se", "1b", 0.5, 0.5, 0.1633]], "relaxed_in": "r²SCAN", "starting_structure": "a calculated one from the Open Quantum Materials Database"}, "values": {"band_gap_eV": 2.69, "gap_type": "direct", "valence_top_at": "Γ", "conduction_bottom_at": "Γ", "least_direct_gap_eV": 2.69, "band_gap_with_spin_orbit_eV": null}, "ground_state": {"method": "r²SCAN", "program": "dft", "energy_above_hull_meV_per_atom": 11, "band_gap_eV": 0.55, "band_gap_with_spin_orbit_eV": 0.52, "magnetic_order": "ferromagnetic", "kind_of_order_is_decided_in_this_method": false}, "notes_on_the_results": {"notes": ["Both edges belong to the majority spin.", "HSE06's result is from a start with the d or f orbitals filled another way.", "From the usual start a spin shrank or turned over, and the run ended within 1 meV per atom of it, with no atom moved.", "HSE06 with spin–orbit coupling isn't set up here for magnets. The change that the coupling makes in r²SCAN would leave a gap of 2.66 eV, but what it does to this partly filled shell there needn't hold in HSE06.", "The remaining notes are on the crystal's structure and ground state.", "The magnetic order is undecided, since an order that lay near or below parallel spins in rougher runs has no final run on this structure.", "A distortion to a lower symmetry shifts atoms by up to 0.03 Å, which is averaged out in the structure that is given."]}, "run_times": {"this_property": ["HSE06 single point with band energies, 2 runs (8 atoms, 50 k-points, bands at 7 k-points, spin-polarised): 5.4 to 13 min each on 16 vCPUs.", "PBEsol+U single point, 2 runs (8 atoms, 18 k-points, spin-polarised): 18 s to 3.6 min each on 4 vCPUs (Intel Xeon).", "PBEsol+U search for the lowest filling of the orbitals (8 atoms, 18 k-points, spin-polarised, light settings): 48 s on 4 vCPUs (Intel Xeon).", "Together these used 5.2 vCPU-hours."]}}